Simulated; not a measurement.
{"film": "amorphous InGaZnO₄ of low density (5.24 g/cm³)", "defect": "an oxygen vacancy", "method": "Plane-wave PAW DFT in VASP 6.6.1, with the potentials In_d, Ga_d_GW, Zn, O and H, at 450 eV, in a periodic amorphous cell of about 72 metal atoms, made self-consistent at the one k-point (¼, ¼, ¼). Each run begins with a rough one in PBEsol, which in a charged cell gives a BRMIX warning, as it starts from neutral atoms. Every run is a single point at a structure that r²SCAN relaxed in our DFT code, in a cell that a learned potential had quenched. A defect's structure is a minimum from a search about one site. It needn't be the lowest there, nor its charge the stable one. The cell has one defect for about 100 O, and a uniform background cancels any charge. Its O are matched to the perfect film's by the least movement, which also names any vacant site, and a distance from the defect is from the nearest of that site and its H. r²SCAN and LAK are meta-GGAs, and HSE06 is a screened hybrid. A hyperfine coupling, as ESR or ENDOR sees it, is between the cell's one unpaired electron and a nucleus, with the atoms at rest, scalar relativity and no spin–orbit coupling. It has an isotropic (Fermi contact) part and a dipolar one, and its principal values include both. The core's polarisation is included for O, and left out for the metals. The nuclear g-factors are 5.586 for ¹H, −0.758 for ¹⁷O, 1.231 for ¹¹⁵In, 1.344 for ⁶⁹Ga and 0.350 for ⁶⁷Zn, from PySCF's table. An atom's spin is that within its own sphere, so the atoms' spins add up to less than one, and H's small sphere holds only about 37% of a neutral H atom's. The spread is the share of the atoms over which the spin lies, by the participation ratio of their spins' sizes. The pattern's standard deviation is that in field of all the ESR lines together, resolved splittings included, from the couplings of all the cell's In, Ga and H, taken as those isotopes, over all directions, at a g of 2 and in a much greater field. It isn't one line's width, and where one nucleus gives most of it, ESR may see separate lines. In, Ga and Zn count as bonded to O within 2.65, 2.35 and 2.5 Å, and to H within 2.45, 2.2 and 2.25, and H to O within 1.3.", "film's_making": "The film is modelled by 8 cubic, periodic and stoichiometric cells of 168 atoms, with no surface and no hydrogen of their own. A learned potential cooled each from a melt, at 10 K/ps from 1,900 to 700 K, in a swollen box that it then released, which left it less dense, with wider voids. r²SCAN relaxed the cells to zero pressure, though a cube keeps a shear stress of about 1 GPa, and aged them: it put a vacancy (neutral, and +2) or a proton at each O, or a hydride beside each metal atom, relaxed, undid that and relaxed again, and kept any form that was over 0.04 eV lower with no O–O or metal–metal bond. A wider search can still find lower ones. A sputtered or ALD film isn't made so, and its structure may differ.", "known_errors": "Such a form is almost never the stable one, and many sites have none. Of about 2,100, 99% lay over the mean of the two neighbouring charges in HSE06, and a neutral H atom by 1.7 to 3.2 eV. In eight small radicals in r²SCAN, each element's largest principal values were on average within 3% of those of PySCF with all electrons. In another, whose spin lies in a p orbital of O, r²SCAN's isotropic part there was 50% too large, and HSE06's 4%. At a Zn with spin in its d shell, the core's term that is left out can exceed the isotropic coupling. In six defects' cells in r²SCAN, four k-points moved the largest isotropic coupling by at most 3%, though in three the gap closed, so a larger cell, which wasn't tried, might not hold the electron so. LAK's and HSE06's values are at r²SCAN's structure, and would differ at their own. No second code has repeated a film.", "lab_check": "Against the largest principal values at ten nuclei, of interstitial Zn in ZnSe, H in CaF₂, muonium in MgO and the radicals ZnH, GaO and InO, HSE06's median miss was 5%, with eight within 30%, which passes our bars of 15% and three quarters. r²SCAN's was 5%, and LAK's 6%. But the only Ga and In among them, in GaO and InO, were 46 and 68% too small in HSE06, 30 and 44% in r²SCAN, and 10 and 12% in LAK. We found no measured coupling of a vacancy, or in a film.", "series": "Hyperfine couplings: oxygen vacancies in amorphous InGaZnO₄ of low density (5.24 g/cm³)", "cell": {"name": "cell 5, site 151", "atoms_with_no_defect": "In24 Ga24 Zn24 O96", "side_Å": 13.19, "film's_density_g/cm³": 5.24}, "charge": "+1", "metals_about_the_vacant_site_in_the_perfect_film": "Ga2Zn", "atoms_within_4_Å_of_the_defect_or_described_below,_by_their_numbers_in_this_cell,_xyz_in_Å": "the vacant site: 0.00 0.00 0.00; Ga 42: 1.03 -0.29 1.39; Zn 70: 1.32 0.27 -1.56; O 94: -0.05 1.59 -1.71; Ga 25: -1.81 0.75 -1.58; O 96: -0.67 0.10 2.60; O 76: -2.12 1.86 -0.08; O 100: 1.31 -1.48 -2.24; O 163: 2.75 -1.32 0.46; O 111: -3.06 -0.52 -0.94; O 131: 2.29 1.06 2.04; O 137: -1.46 -0.68 -2.95; In 10: -0.62 3.30 -0.19; O 153: 2.99 1.08 -1.22; O 102: -0.53 -3.34 0.63; O 108: 1.41 -1.52 2.75; O 157: -0.10 3.04 1.96; In 23: -2.84 0.00 2.42; Ga 44: -0.08 -1.85 -3.38; In 8: 2.58 -2.68 -1.15; Zn 51: 0.00 1.72 3.51; O 79: -2.35 -2.09 2.44; In 5: 2.71 -0.07 4.05; In 21: 3.20 -2.65 2.17", "electrons": "one more than O²⁻, OH⁻, H⁻ and H₂ need", "spin's_spread": {"r²SCAN": 0.028, "LAK": 0.029, "HSE06": 0.024}, "atom_with_the_most_spin_in_its_sphere": {"r²SCAN": "Ga 42", "LAK": "Ga 42", "HSE06": "Ga 42"}, "nuclei,_which_are_any_H_and_the_atoms_with_the_most_spin_or_contact_density": [{"nucleus": "⁶⁹Ga of atom 42", "neighbours": "O at 1.87, 1.96, 2.13 and 2.21 Å; nearest metal Zn at 3.02 Å", "from_the_defect_Å": 1.76, "in_the_perfect_film": "O at 1.84, 1.93, 1.93, 2.06 and 2.13 Å; nearest metal Zn at 2.94 Å", "moved_from_there_Å": 0.96, "spin_in_s,_p_and_d": {"r²SCAN": "0.170 0.107 -0.003", "LAK": "0.176 0.104 -0.005", "HSE06": "0.181 0.108 0.001"}, "isotropic_coupling_MHz": {"r²SCAN": 3341, "LAK": 3525, "HSE06": 3506}, "principal_values_MHz": {"r²SCAN": [3274, 3278, 3469], "LAK": [3454, 3460, 3663], "HSE06": [3437, 3441, 3641]}}, {"nucleus": "¹⁷O of atom 163", "neighbours_(and_how_many_O_each_metal_has)": "In at 2.12 Å (4 O), In at 2.20 Å (5 O), Ga at 2.21 Å (4 O), In at 2.44 Å (5 O)", "from_the_defect_Å": 3.09, "in_the_perfect_film": "In at 2.08 Å (5 O), In at 2.10 Å (4 O), Zn at 2.29 Å (5 O), In at 2.37 Å (5 O)", "moved_from_there_Å": 0.61, "spin_in_s,_p_and_d": {"r²SCAN": "0.008 0.064 0.000", "LAK": "0.008 0.069 0.000", "HSE06": "0.008 0.064 0.000"}, "isotropic_coupling_MHz": {"r²SCAN": -68.1, "LAK": -70.7, "HSE06": -70.5}, "principal_values_MHz": {"r²SCAN": [-55.5, -55.8, -93.1], "LAK": [-58.0, -58.5, -95.6], "HSE06": [-57.5, -57.8, -96.2]}}, {"nucleus": "¹⁷O of atom 96", "neighbours_(and_how_many_O_each_metal_has)": "Zn at 1.98 Å (4 O), Ga at 2.13 Å (4 O), In at 2.17 Å (5 O), In at 2.25 Å (5 O)", "from_the_defect_Å": 2.69, "in_the_perfect_film": "Ga at 1.93 Å (5 O), Zn at 1.94 Å (4 O), In at 2.19 Å (5 O), In at 2.26 Å (5 O)", "moved_from_there_Å": 0.43, "spin_in_s,_p_and_d": {"r²SCAN": "0.008 0.053 0.000", "LAK": "0.008 0.061 0.000", "HSE06": "0.008 0.052 0.000"}, "isotropic_coupling_MHz": {"r²SCAN": -71.0, "LAK": -73.7, "HSE06": -70.6}, "principal_values_MHz": {"r²SCAN": [-60.5, -60.8, -91.9], "LAK": [-62.6, -62.9, -95.4], "HSE06": [-59.9, -60.3, -91.7]}}, {"nucleus": "⁶⁷Zn of atom 70", "neighbours": "O at 1.88, 1.89 and 1.91 Å; nearest metal Ga at 3.02 Å", "from_the_defect_Å": 2.06, "in_the_perfect_film": "O at 1.91, 1.93, 2.00 and 2.04 Å; nearest metal Ga at 2.95 Å", "moved_from_there_Å": 0.11, "spin_in_s,_p_and_d": {"r²SCAN": "0.001 0.009 0.015", "LAK": "-0.001 0.009 0.016", "HSE06": "0.002 0.011 0.012"}, "isotropic_coupling_MHz": {"r²SCAN": 3.1, "LAK": -3.0, "HSE06": 8.2}, "principal_values_MHz": {"r²SCAN": [0.2, -1.4, 10.4], "LAK": [5.0, -6.1, -7.9], "HSE06": [3.8, 5.1, 15.5]}}, {"nucleus": "¹¹⁵In of atom 5", "neighbours": "O at 2.13, 2.13, 2.14, 2.15, 2.34 and 2.35 Å; nearest metal Zn at 2.97 Å", "from_the_defect_Å": 4.88, "in_the_perfect_film": "O at 2.09, 2.11, 2.17, 2.26, 2.30 and 2.33 Å; nearest metal Zn at 2.98 Å", "moved_from_there_Å": 0.13, "spin_in_s,_p_and_d": {"r²SCAN": "0.002 0.001 0.000", "LAK": "0.002 0.001 0.000", "HSE06": "0.002 0.001 0.000"}, "isotropic_coupling_MHz": {"r²SCAN": 54.8, "LAK": 43.2, "HSE06": 48.8}, "principal_values_MHz": {"r²SCAN": [53.4, 53.5, 57.6], "LAK": [41.8, 41.9, 45.9], "HSE06": [47.3, 47.5, 51.8]}}, {"nucleus": "¹¹⁵In of atom 21", "neighbours": "O at 2.05, 2.08, 2.19, 2.19 and 2.20 Å; nearest metal Zn at 3.03 Å", "from_the_defect_Å": 4.69, "in_the_perfect_film": "O at 2.06, 2.08, 2.08, 2.24 and 2.25 Å; nearest metal Zn at 3.11 Å", "moved_from_there_Å": 0.35, "spin_in_s,_p_and_d": {"r²SCAN": "0.001 0.000 0.001", "LAK": "0.001 0.000 0.001", "HSE06": "0.001 0.000 0.001"}, "isotropic_coupling_MHz": {"r²SCAN": 39.9, "LAK": 29.1, "HSE06": 36.3}, "principal_values_MHz": {"r²SCAN": [38.5, 39.2, 42.0], "LAK": [27.7, 28.4, 31.0], "HSE06": [35.0, 35.5, 38.6]}}, {"nucleus": "¹¹⁵In of atom 23", "neighbours": "O at 2.12, 2.13, 2.14, 2.17 and 2.20 Å; nearest metal In at 3.23 Å", "from_the_defect_Å": 3.73, "in_the_perfect_film": "O at 2.09, 2.10, 2.12, 2.19 and 2.21 Å; nearest metal Ga at 3.33 Å", "moved_from_there_Å": 0.26, "spin_in_s,_p_and_d": {"r²SCAN": "0.002 0.000 0.000", "LAK": "0.001 0.000 0.000", "HSE06": "0.002 0.000 0.000"}, "isotropic_coupling_MHz": {"r²SCAN": 48.4, "LAK": 32.1, "HSE06": 41.9}, "principal_values_MHz": {"r²SCAN": [46.8, 47.6, 50.8], "LAK": [30.3, 31.4, 34.5], "HSE06": [40.3, 40.9, 44.5]}}], "ESR_pattern's_standard_deviation_mT": {"whole": {"r²SCAN": 133.9, "LAK": 141.1, "HSE06": 140.4}, "without_the_nucleus_that_adds_most": {"r²SCAN": 10.9, "LAK": 7.7, "HSE06": 9.2}}, "run_times": ["r²SCAN single point with spin, and hyperfine couplings, in VASP (167 atoms): 2,670 s on 16 vCPUs (AMD EPYC).", "LAK single point with spin, and hyperfine couplings, in VASP (167 atoms): 2,974 s on 16 vCPUs (AMD EPYC).", "HSE06 single point with spin, and hyperfine couplings, in VASP (167 atoms): 3,951 s on 32 vCPUs (Intel Xeon)."]}